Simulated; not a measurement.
{"formula": "BS2", "space_group": "P2_1/c", "property": "electric field gradients and quadrupole couplings", "method": {"name": "r²SCAN+rVV10", "program": "dft", "known_error": "In our tests on 74 crystals, 83 quadrupole couplings of various elements lay typically 10% from the measured ones, and within 25% four times in five, though small ones can be far off."}, "notes": ["The gradients are for atoms at rest. Vzz is the tensor's principal value of largest size. A coupling is the size of eQVzz/h, for the isotope's tabulated quadrupole moment Q (Stone, IAEA, INDC(NDS)-0833, 2021). A site's number counts its element's sites in the structure's order.", "The remaining notes are on the crystal's structure and ground state.", "The gap in r²SCAN+rVV10 is typically 20 to 30% too narrow, by our tests."], "values": {"sites": {"B1": {"Vzz_1e21_V_per_m2": 2.01, "asymmetry": 0.14, "Vzz_axis": "at 90° to its shortest bond (to S)", "isotope": "11B", "quadrupole_coupling_size_MHz": 1.98, "highest_NQR_line_MHz": 0.992}, "B2": {"Vzz_1e21_V_per_m2": 2.07, "asymmetry": 0.1, "Vzz_axis": "at 90° to its shortest bond (to S)", "isotope": "11B", "quadrupole_coupling_size_MHz": 2.03, "highest_NQR_line_MHz": 1.02}, "S1": {"Vzz_1e21_V_per_m2": 10.4, "asymmetry": 0.12, "isotope": "33S", "quadrupole_coupling_size_MHz": 17.5, "highest_NQR_line_MHz": 8.78}, "S2": {"Vzz_1e21_V_per_m2": 23.1, "asymmetry": 0.45, "isotope": "33S", "quadrupole_coupling_size_MHz": 38.7, "highest_NQR_line_MHz": 20.0}, "S3": {"Vzz_1e21_V_per_m2": 11.8, "asymmetry": 0.42, "isotope": "33S", "quadrupole_coupling_size_MHz": 19.8, "highest_NQR_line_MHz": 10.2}, "S4": {"Vzz_1e21_V_per_m2": 23.0, "asymmetry": 0.43, "isotope": "33S", "quadrupole_coupling_size_MHz": 38.6, "highest_NQR_line_MHz": 19.9}}}, "structure": {"cell": {"a": 6.805, "b": 10.544, "c": 7.682, "beta": 117.67}, "sites": [["B", "4e", 0.02, 0.1344, 0.2516], ["B", "4e", 0.1728, 0.6334, 0.7655], ["S", "4e", 0.0832, 0.1977, 0.759], ["S", "4e", 0.2451, 0.5857, 0.2752], ["S", "4e", 0.245, 0.0329, 0.2728], ["S", "4e", 0.3886, 0.7393, 0.7845]], "relaxed_in": "r²SCAN+rVV10", "starting_structure": "a calculated one from the Materials Cloud three-dimensional crystals database, as copied in the data set Massive Atomic Diversity"}, "ground_state": {"method": "r²SCAN+rVV10", "program": "dft", "energy_above_hull_meV_per_atom": 0, "magnetic_order": "none"}, "notes_on_the_results": {"notes": ["By Löwdin's projections, B1's p orbital along the axis of Vzz holds 0.67 electrons, and the two across it 0.82 each on average; B2's p orbital along the axis of Vzz holds 0.67 electrons, and the two across it 0.82 each on average. These counts move charge from anions to cations, so they compare only between sites with like neighbours, and to about 0.03 electron. So small an imbalance says little about the gradient."]}, "run_times": {"this_property": ["r²SCAN+rVV10 single point with electric field gradients (24 atoms, 90 k-points): 11 s on 16 vCPUs (Intel Xeon).", "r²SCAN+rVV10 single point (24 atoms, 90 k-points): 10 s on 16 vCPUs (AMD EPYC).", "Together these used 5.6 vCPU-minutes."]}}